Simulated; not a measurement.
{"material": "Pm-3m TmTl(100) on P4/mbm YB₄(001)", "family": "joints between two conductors", "design": {"substrate": "YB4", "film": "TmTl", "fit": 1}, "method": "One abrupt interface between two stoichiometric slabs in vacuum, at 0 K, with the film strained to the substrate. Indices are on the axes of each space group's standard setting. Each crystal was relaxed beforehand in r²SCAN+rVV10 in VASP. The learned potential PET-MAD ranked its faces and endings, and with D3 chose the arrangement, and but for magnetic metals and some other magnets set the film's thinning and inner displacements and each slab's far face, which DFT holds as they are. r²SCAN+rVV10 in our DFT code (PAW, 480 eV, dipole correction) relaxed up to 6 Å on each side of the interface, and the same atoms of each slab alone, for up to three pairs of endings. The values are those of the pair with the highest work of separation less the cost of its two cuts, which is the potential's less what the bare slabs gain in DFT.", "check_against_measurements": {"summary": "The works were compared with published values for 30 pairs. The 6 pairs of solid elements, whose values rest on estimated surface energies, were 0.27 J/m² off (root mean square), but the 24 of a metal on a carbide, nitride or boride, mostly measured as liquid drops and then raised by 28% (the median by which the solid metals' calculated surface energies exceed their liquids' measured surface tensions), were 1.3 J/m² too high on average, and their differences hardly beat predicting none (1.15 against 1.26 J/m²). The work functions of 41 faces, nearly all of elements, were 0.31 eV off, and 0.11 eV too low on average. Works between other compounds, and the distance, are unchecked. About a fifth of the library was added after this comparison: most of its magnets, ordered alloys and semimetals, every crystal of over 24 atoms, and those with Pr, Nd or a noble gas.", "properties": {"work of separation": {"bar": "missed, with an error in a change of 1.18 J/m², against a bar of 0.45 and 1.44 for predicting no change", "least_change_taken_as_resolved": "1.45 J/m²"}, "contact potential": {"bar": "missed, with an error in a change of 0.41 eV, against a bar of 0.30 and 0.82 for predicting no change", "least_change_taken_as_resolved": "0.45 eV"}}}, "known_limit": "Where our DFT code holds a lanthanide's 4f shell in the core, it uses pslibrary's PAW files with an added f projector. That projector was set by agreement with VASP, so a repeat in VASP isn't wholly independent.", "warnings": ["The 4f electrons of Tm are held in the core, as for a trivalent atom, by pslibrary's PAW files with an added f projector that was set by agreement with VASP.", "Nothing tests how far the two crystals would react in time, or whether this interface could be grown. Other faces, endings or oxygen contents can give very different values."], "substrate": {"formula": "YB4", "space_group": "P4/mbm", "lattice_lengths_A": [7.096, 7.096, 4.013], "face": "(001)", "cells_in_the_ending": 1, "outer_planes_before_relaxing": "B₂, B₁₂ at 1.2 Å, B₂ at 2.4 Å", "on_the_relaxed_bare_face": "each element's outermost atom lies at a depth of 0.0 Å for B and 2.9 Å for Y", "bare_work_function_eV": 4.69}, "film": {"formula": "TmTl", "space_group": "Pm-3m", "lattice_lengths_A": [3.707, 3.707, 3.707], "face": "(100)", "cells_in_the_ending": 1, "outer_planes_before_relaxing": "Tm, Tl at 1.9 Å", "on_the_relaxed_bare_face": "each element's outermost atom lies at a depth of 0.0 Å for Tm and 2.1 Å for Tl", "note": "The lattice lengths are the unstrained crystal's, and the bare levels the strained film's.", "bare_work_function_eV": 3.45}, "fit": "4 cells of TmTl(100) on 1 of YB₄(001), with [001] along [100], in 50.4 Å² and 92 atoms; the film is strained by −4.3% and −4.3% in the plane and +9.1% along its normal", "values": {"work_of_separation_J_per_m2": 6.11, "shortest_distance_across_A": 2.54, "contact_potential_eV": -1.24}, "standard_errors": {}, "definitions": {"work_of_separation_J_per_m2": "The energy to part the interface into two relaxed slabs, with the film still strained.", "shortest_distance_across_A": "The shortest distance between an atom of the substrate and one of the film.", "contact_potential_eV": "The film's work function less the substrate's, on the bare faces that join."}, "search": ["the learned potential PET-MAD, with D3's dispersion, relaxed 48 placings of 6 pairs of endings, and has a work of separation of 5.98 J/m² for this one", "YB₄ ends, before relaxing and in one cell of its face, in B₂, B₁₂ at 1.2 Å, B₂ at 2.4 Å", "TmTl ends, before relaxing and in one cell of its face, in Tm, Tl at 1.9 Å", "the potential has no spin, and was given Y in place of Tm"], "other_endings": [], "bonding": "shortest distance across 2.54 Å (Tm–B, the film's atom first); contacts within 1.17 times their covalent radii and 0.7 Å of both atoms' shortest: Tm–B 71.5 per nm² at 2.54–2.83 Å, Tl–B 4.0 per nm² at 2.55 Å", "structure": {"cell_A": [[7.096, 0.0, 0.0], [0.0, 7.096, 0.0], [0.0, 0.0, 40.32]], "symbols": "Y Y Y Y B B B B B B B B B B B B B B B B Y Y Y Y B B B B B B B B B B B B B B B B Y Y Y Y B B B B B B B B B B B B B B B B Tl Tm Tl Tm Tl Tm Tl Tm Tl Tm Tl Tm Tl Tm Tl Tm Tl Tm Tl Tm Tl Tm Tl Tm Tl Tm Tl Tm Tl Tm Tl Tm", "substrate_atoms": 60, "positions_from_the_learned_potential_A": [[5.78, 2.24, 7.08], [1.31, 4.86, 7.08], [4.86, 5.79, 7.08], [2.24, 1.31, 7.08], [7.09, 7.09, 7.55], [3.55, 3.55, 7.55], [4.18, 0.63, 8.88], [2.92, 6.46, 8.88], [6.46, 4.18, 8.88], [0.63, 2.91, 8.88], [6.82, 5.86, 8.87], [0.28, 1.23, 8.87], [1.23, 6.82, 8.87], [5.86, 0.27, 8.87], [3.27, 4.78, 8.87], [3.82, 2.31, 8.87], [4.78, 3.82, 8.87], [2.31, 3.27, 8.87], [0.0, 7.09, 10.08], [3.55, 3.55, 10.08], [5.79, 2.25, 10.87], [1.3, 4.84, 10.87], [4.85, 5.8, 10.87], [2.25, 1.3, 10.87], [0.0, 7.1, 11.69], [3.55, 3.55, 11.69], [4.17, 0.63, 12.87], [2.93, 6.47, 12.87], [6.47, 4.17, 12.87], [0.62, 2.93, 12.87], [6.83, 5.85, 12.88], [0.27, 1.25, 12.88], [1.24, 6.83, 12.88], [5.85, 0.27, 12.88], [3.28, 4.79, 12.88], [3.82, 2.3, 12.88], [4.79, 3.82, 12.88], [2.3, 3.28, 12.88], [0.0, 0.0, 14.07], [3.55, 3.55, 14.07], [5.79, 2.25, 14.88], [1.3, 4.85, 14.88], [4.85, 5.8, 14.88], [2.25, 1.3, 14.88], [0.0, 0.0, 15.69], [3.55, 3.55, 15.69], [4.17, 0.63, 16.85], [2.92, 6.47, 16.85], [6.47, 4.18, 16.85], [0.63, 2.92, 16.85], [6.83, 5.86, 16.88], [0.27, 1.25, 16.88], [1.24, 6.83, 16.88], [5.85, 0.27, 16.88], [3.28, 4.79, 16.88], [3.81, 2.31, 16.88], [4.79, 3.82, 16.88], [2.3, 3.29, 16.88], [0.0, 0.0, 18.15], [3.55, 3.55, 18.15], [0.01, 0.0, 33.24], [5.33, 1.78, 31.3], [0.01, 0.01, 29.24], [5.33, 1.78, 27.15], [0.0, 0.0, 25.13], [5.3, 1.75, 22.99], [0.0, 0.01, 20.86], [5.72, 2.18, 18.66], [3.55, 0.0, 33.24], [1.78, 1.78, 31.3], [3.56, 0.01, 29.24], [1.78, 1.78, 27.15], [3.55, 0.0, 25.13], [1.75, 1.8, 22.99], [3.55, 0.01, 21.01], [2.17, 1.38, 18.66], [0.01, 3.55, 33.24], [5.33, 5.33, 31.3], [0.01, 3.56, 29.24], [5.33, 5.33, 27.15], [0.0, 3.55, 25.13], [5.35, 5.3, 22.98], [0.0, 3.55, 21.01], [4.92, 5.73, 18.66], [3.55, 3.55, 33.24], [1.78, 5.33, 31.3], [3.56, 3.56, 29.24], [1.78, 5.33, 27.15], [3.55, 3.55, 25.13], [1.8, 5.35, 22.99], [3.55, 3.56, 20.86], [1.37, 4.93, 18.66]], "relaxed_positions_A": [[5.78, 2.24, 7.08], [1.31, 4.86, 7.08], [4.86, 5.79, 7.08], [2.24, 1.31, 7.08], [7.09, 7.09, 7.55], [3.55, 3.55, 7.55], [4.18, 0.63, 8.88], [2.92, 6.46, 8.88], [6.46, 4.18, 8.88], [0.63, 2.91, 8.88], [6.82, 5.86, 8.87], [0.28, 1.23, 8.87], [1.23, 6.82, 8.87], [5.86, 0.27, 8.87], [3.27, 4.78, 8.87], [3.82, 2.31, 8.87], [4.78, 3.82, 8.87], [2.31, 3.27, 8.87], [0.0, 7.09, 10.08], [3.55, 3.55, 10.08], [5.79, 2.25, 10.87], [1.3, 4.84, 10.87], [4.85, 5.8, 10.87], [2.25, 1.3, 10.87], [0.0, 7.1, 11.69], [3.55, 3.55, 11.69], [4.16, 0.61, 12.89], [2.94, 6.48, 12.89], [6.48, 4.16, 12.89], [0.61, 2.94, 12.89], [6.83, 5.85, 12.89], [0.27, 1.25, 12.89], [1.25, 6.83, 12.89], [5.85, 0.27, 12.89], [3.28, 4.8, 12.89], [3.81, 2.3, 12.89], [4.79, 3.81, 12.89], [2.3, 3.28, 12.89], [-0.0, -0.0, 14.09], [3.55, 3.55, 14.09], [5.79, 2.25, 14.96], [1.3, 4.85, 14.96], [4.85, 5.79, 14.96], [2.25, 1.3, 14.96], [-0.0, 0.0, 15.71], [3.55, 3.55, 15.71], [4.17, 0.63, 16.89], [2.92, 6.47, 16.89], [6.47, 4.17, 16.89], [0.63, 2.92, 16.89], [6.82, 5.86, 16.91], [0.28, 1.24, 16.91], [1.24, 6.82, 16.91], [5.86, 0.28, 16.91], [3.27, 4.79, 16.91], [3.82, 2.31, 16.91], [4.79, 3.83, 16.91], [2.31, 3.27, 16.91], [-0.0, 0.0, 18.21], [3.55, 3.55, 18.21], [0.0, 0.0, 33.04], [5.33, 1.78, 31.09], [0.01, 0.01, 29.04], [5.32, 1.78, 26.95], [0.0, 0.0, 24.92], [5.28, 1.73, 22.85], [0.0, 0.0, 20.77], [5.76, 2.21, 18.62], [3.55, 0.0, 33.04], [1.78, 1.78, 31.09], [3.56, 0.01, 29.04], [1.78, 1.78, 26.95], [3.55, 0.0, 24.92], [1.74, 1.82, 22.85], [3.55, 0.0, 20.94], [2.21, 1.34, 18.62], [0.0, 3.55, 33.04], [5.33, 5.33, 31.09], [0.01, 3.56, 29.04], [5.32, 5.32, 26.95], [0.0, 3.55, 24.92], [5.37, 5.28, 22.84], [0.0, 3.55, 20.94], [4.89, 5.76, 18.62], [3.55, 3.55, 33.04], [1.78, 5.33, 31.09], [3.56, 3.56, 29.04], [1.78, 5.32, 26.95], [3.55, 3.55, 24.92], [1.82, 5.37, 22.84], [3.55, 3.55, 20.77], [1.34, 4.89, 18.62]], "largest_force_eV_per_A": 0.04}, "run_times": ["structure search with the learned potential PET-MAD and D3 (92 atoms): 337 s on 16 vCPUs (AMD EPYC).", "r²SCAN+rVV10 relaxation of a slab in our DFT code, 2 runs (32 to 92 atoms): 48 to 142 s each on 16 vCPUs (AMD EPYC).", "r²SCAN+rVV10 single point of a slab in our DFT code, 3 runs (32 to 92 atoms): 25 to 290 s each on 16 vCPUs (AMD EPYC, Intel Xeon).", "r²SCAN+rVV10 relaxation of a slab in our DFT code (60 atoms): 117 s on 16 vCPUs (AMD EPYC)."]}